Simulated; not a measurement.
{"series": "Guests in place of Al at the coincidence interface of Al3Sc(111) with Ti(0001)", "what_changes": "the guest", "about": "These values are gathered from the members' own records, and the series may have further members that aren't given here. A pair of members is compared in the methods that have both. The methods disagree on it if two put it in opposite orders, each by more than any stated margin, and it's otherwise too close to tell if one is within that margin. Signs are counted likewise. A percentage is null where the mean size is within the margin. Agreement between methods doesn't show that they're right.", "quantities": [{"quantity": "segregation energy, in eV: the guest's lowest form at the interface less its lowest in the bulk, so negative where it's bound", "methods_and_checks": [{"for": ["Si in place of Al", "P in place of Al", "S in place of Al", "Cl in place of Al", "Sc in place of Al", "Ti in place of Al", "Ni in place of Al", "Cu in place of Al", "Ru in place of Al", "W in place of Al"], "about": "r²SCAN relaxations, from a learned potential's search, with the other methods as single points on those structures, scaled to their own lattices. They're at 0 K, with one guest in a small periodic cell. A guest is kept to its named sort of site, in the bulk too, though it may prefer another. In our tests on 6 cases at interfaces, twice the area moved the lowest segregation energy by 0.04 eV on average (8% of the mean size, and at most 0.11 eV), and the change in the work of separation by 0.07 eV on average (8% of the mean size, and at most 0.18 eV). Harder searches on other potentials found a form over 0.05 eV lower, in the bulk or at the interface, in none of 20 random cases, and on the faces in 4 of 20. None of those tests had a compound wire or SiO2. Too few measurements could be compared to pass or fail our segregation energies at interfaces. Against the only one, a loosely measured enthalpy at Al's interface with Al₂O₃, r²SCAN bound the guest too weakly, by 57% of the measured size."}, {"for": ["Mn in place of Al", "Co in place of Al"], "about": "r²SCAN relaxations, from a learned potential's search, with the other methods as single points on those structures, scaled to their own lattices. They're at 0 K, with one guest in a small periodic cell. A guest is kept to its named sort of site, in the bulk too, though it may prefer another. In our tests on 6 cases at interfaces, twice the area moved the lowest segregation energy by 0.04 eV on average (8% of the mean size, and at most 0.11 eV), and the change in the work of separation by 0.07 eV on average (8% of the mean size, and at most 0.18 eV). Harder searches on other potentials found a form over 0.05 eV lower, in the bulk or at the interface, in none of 20 random cases, and on the faces in 4 of 20. None of those tests had a compound wire or SiO2. Too few measurements could be compared to pass or fail our segregation energies at interfaces. Against the only one, a loosely measured enthalpy at Al's interface with Al₂O₃, r²SCAN bound the guest too weakly, by 57% of the measured size."}], "members": [{"member": "Si in place of Al", "note": "Some forms at the interface were set aside, since their host stayed below the clean cell's energy without the guest. So that cell isn't its own lowest form. A form at the interface that relaxed about 0.5 eV lower isn't counted, since in it the host took a lower form of its own, whose gain isn't in that figure.", "r²SCAN": -0.49, "PBEsol": -0.43, "RPBE": -0.44}, {"member": "P in place of Al", "note": "Some forms at the interface were set aside, since their host stayed below the clean cell's energy without the guest. So that cell isn't its own lowest form. A form at the interface that relaxed about 0.4 eV lower isn't counted, since in it the host took a lower form of its own, whose gain isn't in that figure.", "r²SCAN": -1.0, "PBEsol": -0.87, "RPBE": -0.87}, {"member": "S in place of Al", "r²SCAN": -1.4, "PBEsol": -1.26, "RPBE": -1.17}, {"member": "Cl in place of Al", "r²SCAN": -1.3, "PBEsol": -1.17, "RPBE": -1.0}, {"member": "Sc in place of Al", "r²SCAN": -0.14, "PBEsol": -0.13, "RPBE": -0.08}, {"member": "Ti in place of Al", "r²SCAN": -0.05, "PBEsol": -0.04, "RPBE": -0.01}, {"member": "Mn in place of Al", "r²SCAN": 0.08, "PBEsol": 0.16, "RPBE": 0.16}, {"member": "Co in place of Al", "r²SCAN": 0.15, "PBEsol": 0.28, "RPBE": 0.24}, {"member": "Ni in place of Al", "r²SCAN": 0.3, "PBEsol": 0.32, "RPBE": 0.31}, {"member": "Cu in place of Al", "r²SCAN": 0.25, "PBEsol": 0.26, "RPBE": 0.25}, {"member": "Ru in place of Al", "r²SCAN": 0.2, "PBEsol": 0.22, "RPBE": 0.24}, {"member": "W in place of Al", "r²SCAN": -0.09, "PBEsol": -0.08, "RPBE": -0.02}], "agreement": {"margin": 0.05, "PBEsol against r²SCAN": {"on_each_member's_sign": {"agree": 11, "disagree": 0, "too_close_to_tell": 1}, "on_each_pair's_order": {"agree": 59, "disagree": 0, "too_close_to_tell": 7}, "mean_difference": 0.0625, "mean_absolute_difference_as_percent_of_the_mean_size": 13.8, "mean_absolute_difference_in_changes_between_members_as_percent_of_their_mean_size": 9.3}, "RPBE against r²SCAN": {"on_each_member's_sign": {"agree": 10, "disagree": 0, "too_close_to_tell": 2}, "on_each_pair's_order": {"agree": 60, "disagree": 0, "too_close_to_tell": 6}, "mean_difference": 0.0917, "mean_absolute_difference_as_percent_of_the_mean_size": 20.2, "mean_absolute_difference_in_changes_between_members_as_percent_of_their_mean_size": 13.9}}}, {"quantity": "change in the ideal work of separation, in eV for each guest, when the interface is parted into two free faces, with the guest on the face of the wire", "methods_and_checks": [{"for": ["Si in place of Al", "P in place of Al", "S in place of Al", "Cl in place of Al", "Sc in place of Al", "Ti in place of Al", "Ni in place of Al", "Cu in place of Al", "Ru in place of Al", "W in place of Al"], "about": "r²SCAN relaxations, from a learned potential's search, with the other methods as single points on those structures, scaled to their own lattices. They're at 0 K, with one guest in a small periodic cell. A guest is kept to its named sort of site, in the bulk too, though it may prefer another. In our tests on 6 cases at interfaces, twice the area moved the lowest segregation energy by 0.04 eV on average (8% of the mean size, and at most 0.11 eV), and the change in the work of separation by 0.07 eV on average (8% of the mean size, and at most 0.18 eV). Harder searches on other potentials found a form over 0.05 eV lower, in the bulk or at the interface, in none of 20 random cases, and on the faces in 4 of 20. None of those tests had a compound wire or SiO2. This sort missed its lab check, of the sign of a guest's effect on adhesion. With the guest in the lowest form that counted on either face, r²SCAN (in some cases r²SCAN+rVV10) had the right sign in 12 of 13 cases where it lowers a measured adhesion, and in 6 of 11 where it raises one (3 of 11 before we found values on oxides' faces unsound, and stopped counting them). With the guest kept on the wire's face those were 9 of 13 and 9 of 11. Most of the measurements are loose, and a bare face can be far more reactive than a real one."}, {"for": ["Mn in place of Al"], "about": "r²SCAN relaxations, from a learned potential's search, with the other methods as single points on those structures, scaled to their own lattices. They're at 0 K, with one guest in a small periodic cell. A guest is kept to its named sort of site, in the bulk too, though it may prefer another. In our tests on 6 cases at interfaces, twice the area moved the lowest segregation energy by 0.04 eV on average (8% of the mean size, and at most 0.11 eV), and the change in the work of separation by 0.07 eV on average (8% of the mean size, and at most 0.18 eV). Harder searches on other potentials found a form over 0.05 eV lower, in the bulk or at the interface, in none of 20 random cases, and on the faces in 4 of 20. None of those tests had a compound wire or SiO2. This sort missed its lab check, of the sign of a guest's effect on adhesion. With the guest in the lowest form that counted on either face, r²SCAN (in some cases r²SCAN+rVV10) had the right sign in 12 of 13 cases where it lowers a measured adhesion, and in 6 of 11 where it raises one (3 of 11 before we found values on oxides' faces unsound, and stopped counting them). With the guest kept on the wire's face those were 9 of 13 and 9 of 11. Most of the measurements are loose, and a bare face can be far more reactive than a real one."}], "members": [{"member": "Si in place of Al", "note": "Some forms at the interface were set aside, since their host stayed below the clean cell's energy without the guest. So that cell isn't its own lowest form. A form at the interface that relaxed about 0.5 eV lower isn't counted, since in it the host took a lower form of its own, whose gain isn't in that figure. In r²SCAN, PBEsol and RPBE, on the faces, the cell without the guest is magnetic, and the guest can change its moments. The clean Al3Sc parts more easily within itself, so this isn't where the joint would break, and its own atoms may also gain by staying on the other face.", "r²SCAN": -0.06, "PBEsol": -0.04, "RPBE": -0.06}, {"member": "P in place of Al", "note": "Some forms at the interface were set aside, since their host stayed below the clean cell's energy without the guest. So that cell isn't its own lowest form. A form at the interface that relaxed about 0.4 eV lower isn't counted, since in it the host took a lower form of its own, whose gain isn't in that figure. In r²SCAN, PBEsol and RPBE, on the faces, the cell without the guest is magnetic, and the guest can change its moments. The clean Al3Sc parts more easily within itself, so this isn't where the joint would break, and its own atoms may also gain by staying on the other face.", "r²SCAN": -0.24, "PBEsol": -0.22, "RPBE": -0.22}, {"member": "S in place of Al", "note": "In r²SCAN, PBEsol and RPBE, on the faces, the cell without the guest is magnetic, and the guest can change its moments. The clean Al3Sc parts more easily within itself, so this isn't where the joint would break, and its own atoms may also gain by staying on the other face.", "r²SCAN": -0.75, "PBEsol": -0.4, "RPBE": -0.78}, {"member": "Cl in place of Al", "note": "In r²SCAN, PBEsol and RPBE, on the faces, the cell without the guest is magnetic, and the guest can change its moments. The clean Al3Sc parts more easily within itself, so this isn't where the joint would break, and its own atoms may also gain by staying on the other face.", "r²SCAN": -2.06, "PBEsol": -1.65, "RPBE": -2.04}, {"member": "Sc in place of Al", "note": "In r²SCAN, PBEsol and RPBE, on the faces, the cell without the guest is magnetic, and the guest can change its moments. The clean Al3Sc parts more easily within itself, so this isn't where the joint would break, and its own atoms may also gain by staying on the other face.", "r²SCAN": -0.53, "PBEsol": -0.35, "RPBE": -0.34}, {"member": "Ti in place of Al", "note": "In r²SCAN, PBEsol and RPBE, on the faces, the cell without the guest is magnetic, and the guest can change its moments. The clean Al3Sc parts more easily within itself, so this isn't where the joint would break, and its own atoms may also gain by staying on the other face.", "r²SCAN": 0.05, "PBEsol": 0.05, "RPBE": 0.08}, {"member": "Mn in place of Al", "r²SCAN": 0.14, "PBEsol": 0.15, "RPBE": 0.16}, {"member": "Ni in place of Al", "note": "In r²SCAN, PBEsol and RPBE, on the faces, the cell without the guest is magnetic, and the guest can change its moments. The clean Al3Sc parts more easily within itself, so this isn't where the joint would break, and its own atoms may also gain by staying on the other face.", "r²SCAN": 0.23, "PBEsol": 0.21, "RPBE": 0.24}, {"member": "Cu in place of Al", "note": "In r²SCAN, PBEsol and RPBE, on the faces, the cell without the guest is magnetic, and the guest can change its moments. The clean Al3Sc parts more easily within itself, so this isn't where the joint would break, and its own atoms may also gain by staying on the other face.", "r²SCAN": 0.21, "PBEsol": 0.19, "RPBE": 0.21}, {"member": "Ru in place of Al", "note": "In r²SCAN, PBEsol and RPBE, on the faces, the cell without the guest is magnetic, and the guest can change its moments. The clean Al3Sc parts more easily within itself, so this isn't where the joint would break, and its own atoms may also gain by staying on the other face.", "r²SCAN": 0.2, "PBEsol": 0.17, "RPBE": 0.22}, {"member": "W in place of Al", "note": "In r²SCAN, PBEsol and RPBE, on the faces, the cell without the guest is magnetic, and the guest can change its moments. The clean Al3Sc parts more easily within itself, so this isn't where the joint would break, and its own atoms may also gain by staying on the other face.", "r²SCAN": 0.15, "PBEsol": 0.15, "RPBE": 0.16}], "agreement": {"margin": 0.05, "PBEsol against r²SCAN": {"on_each_member's_sign": {"agree": 9, "disagree": 0, "too_close_to_tell": 2}, "on_each_pair's_order": {"agree": 46, "disagree": 0, "too_close_to_tell": 9}, "mean_difference": 0.0836, "mean_absolute_difference_as_percent_of_the_mean_size": 22.9, "mean_absolute_difference_in_changes_between_members_as_percent_of_their_mean_size": 23.5}, "RPBE against r²SCAN": {"on_each_member's_sign": {"agree": 10, "disagree": 0, "too_close_to_tell": 1}, "on_each_pair's_order": {"agree": 48, "disagree": 0, "too_close_to_tell": 7}, "mean_difference": 0.0264, "mean_absolute_difference_as_percent_of_the_mean_size": 7.6, "mean_absolute_difference_in_changes_between_members_as_percent_of_their_mean_size": 7.1}}}, {"quantity": "change in the ideal work of separation, in eV for each guest, when the interface is parted into two free faces, with the guest on the face of the other material", "methods_and_checks": ["r²SCAN relaxations, from a learned potential's search, with the other methods as single points on those structures, scaled to their own lattices. They're at 0 K, with one guest in a small periodic cell. A guest is kept to its named sort of site, in the bulk too, though it may prefer another. In our tests on 6 cases at interfaces, twice the area moved the lowest segregation energy by 0.04 eV on average (8% of the mean size, and at most 0.11 eV), and the change in the work of separation by 0.07 eV on average (8% of the mean size, and at most 0.18 eV). Harder searches on other potentials found a form over 0.05 eV lower, in the bulk or at the interface, in none of 20 random cases, and on the faces in 4 of 20. None of those tests had a compound wire or SiO2. This sort missed its lab check, of the sign of a guest's effect on adhesion. With the guest in the lowest form that counted on either face, r²SCAN (in some cases r²SCAN+rVV10) had the right sign in 12 of 13 cases where it lowers a measured adhesion, and in 6 of 11 where it raises one (3 of 11 before we found values on oxides' faces unsound, and stopped counting them). With the guest kept on the wire's face those were 9 of 13 and 9 of 11. Most of the measurements are loose, and a bare face can be far more reactive than a real one."], "members": [{"member": "Si in place of Al", "note": "Some forms at the interface were set aside, since their host stayed below the clean cell's energy without the guest. So that cell isn't its own lowest form. A form at the interface that relaxed about 0.5 eV lower isn't counted, since in it the host took a lower form of its own, whose gain isn't in that figure. In r²SCAN, PBEsol and RPBE, on the faces, the cell without the guest is magnetic, and the guest can change its moments. The clean Al3Sc parts more easily within itself, so this isn't where the joint would break, and its own atoms may also gain by staying on the other face.", "r²SCAN": 0.97, "PBEsol": 1.05, "RPBE": 0.86}, {"member": "P in place of Al", "note": "Some forms at the interface were set aside, since their host stayed below the clean cell's energy without the guest. So that cell isn't its own lowest form. A form at the interface that relaxed about 0.4 eV lower isn't counted, since in it the host took a lower form of its own, whose gain isn't in that figure. In r²SCAN, PBEsol and RPBE, on the faces, the cell without the guest is magnetic, and the guest can change its moments. The clean Al3Sc parts more easily within itself, so this isn't where the joint would break, and its own atoms may also gain by staying on the other face.", "r²SCAN": -0.33, "PBEsol": -0.22, "RPBE": -0.41}, {"member": "S in place of Al", "note": "In r²SCAN, PBEsol and RPBE, on the faces, the cell without the guest is magnetic, and the guest can change its moments. The clean Al3Sc parts more easily within itself, so this isn't where the joint would break, and its own atoms may also gain by staying on the other face.", "r²SCAN": -1.65, "PBEsol": -1.35, "RPBE": -1.67}, {"member": "Cl in place of Al", "note": "In r²SCAN, PBEsol and RPBE, on the faces, the cell without the guest is magnetic, and the guest can change its moments. The clean Al3Sc parts more easily within itself, so this isn't where the joint would break, and its own atoms may also gain by staying on the other face.", "r²SCAN": -2.76, "PBEsol": -2.39, "RPBE": -2.67}, {"member": "W in place of Al", "note": "In r²SCAN, PBEsol and RPBE, on the faces, the cell without the guest is magnetic, and the guest can change its moments. The clean Al3Sc parts more easily within itself, so this isn't where the joint would break, and its own atoms may also gain by staying on the other face.", "r²SCAN": 2.63, "PBEsol": 2.46, "RPBE": 2.25}], "agreement": {"margin": 0.05, "all methods": {"on_each_member's_sign": {"agree": 5, "disagree": 0}, "on_each_pair's_order": {"agree": 10, "disagree": 0}}, "PBEsol against r²SCAN": {"on_each_member's_sign": {"agree": 5, "disagree": 0}, "on_each_pair's_order": {"agree": 10, "disagree": 0}, "mean_difference": 0.138, "mean_absolute_difference_as_percent_of_the_mean_size": 12.4, "mean_absolute_difference_in_changes_between_members_as_percent_of_their_mean_size": 9.7}, "RPBE against r²SCAN": {"on_each_member's_sign": {"agree": 5, "disagree": 0}, "on_each_pair's_order": {"agree": 10, "disagree": 0}, "mean_difference": -0.1, "mean_absolute_difference_as_percent_of_the_mean_size": 8.2, "mean_absolute_difference_in_changes_between_members_as_percent_of_their_mean_size": 7.7}}}]}